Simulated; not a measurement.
{"title": "Diffusion of Sn through Ta₂AlC, by Al vacancies", "series": ["Guests in Ta₂AlC, on the Al site", "Sn in conducting carbides, on a metal's site"], "method": "Plane-wave PAW DFT in our DFT code, in a neutral periodic cell of the ideal crystal, of fixed size, at 0 K, with no zero-point energy or spin–orbit coupling. The learned potential PET-OMat-S 1.0 proposed starting structures, and gives none of the values. r²SCAN relaxed them with quicker settings: a 2×2×2 k-mesh, a smearing of 0.2 eV, coarser grids, larger cores for a host's late metals, and plane waves that fade out around 390 eV. r²SCAN's energies are single points at those structures, on a 6×6×5 mesh (interpolated from a coarser one) with that cutoff at 390 eV and a search for lower electronic and magnetic states, and are extrapolated from a smearing of 0.1 eV to none. PBEsol, RPBE and optB86b-vdW gave single points on the coarse mesh, with spin only where r²SCAN has moments and with those structures stretched to each one's own lattice, and take r²SCAN's correction for the mesh. Tantalum has 13 valence electrons.", "search": "The potential found 9 forms and tried 35 paths between them. r²SCAN then made 10 relaxations, screened the saddles that could matter by single points, and made 3 climbing-image elastic bands, from bent starts. No saddle's vibrations were calculated. The search allows one vacancy, within 6.1 Å of the guest, and at most one host atom on a wrong site, so it leaves out clusters of vacancies. This is diffusion through the perfect lattice, while in a real film grain boundaries are often much faster.", "definitions": "The migration barrier is the highest saddle of the lowest path found on which the guest can travel without end, over the defect's lowest form. The pair has to travel as a whole, so the vacancy must also get round the guest, or leave it and come back. A binding energy is positive where the two attract. The activation energies are the highest saddle over the lone guest on its site, with and without the cost of making the vacancy, and hold at low temperature while few guests are paired. But where a vacancy costs less than the binding energy, most guests on these sites are paired in equilibrium, so the one with equilibrium vacancies counts from the pair, and equals the migration barrier. Clusters aren't allowed for. A guest that prefers another sort of site has to pay that difference too. A removed host atom joins its own pure element (body-centred cubic Ta; face-centred cubic Al; diamond), so energies for different sites aren't for one equilibrium. A relaxation volume is by how much the defect would swell the crystal at a fixed shape (which the bulk modulus also assumes), and directions are on the conventional cell's three axes.", "known_errors": "Against measurements, the main method's activation energies with equilibrium vacancies, taken at a pure element's chemical potential or midway between the two and not at these records' narrower limits, were 51% off on average (2.25 eV, and at worst 101% too high, for Mo in MoSi₂) for 10 cases in TiC, ZrC, NbC, NiAl, MoSi₂, TiSi₂, CoSi₂ and TiN, and 9 were too high. That misses our mark for the values. The other functionals erred alike. The cell's size and the search's limits explain a part. The rest, which wasn't tested, is probably that real samples are off stoichiometry, and diffuse by clusters of defects or along boundaries. So diffusion in a real film may be many decades faster. The barrier wasn't checked apart from the other terms. In tests, a final mesh 1.6 times as dense moved 9 barriers by 0.01 eV on average (0.4% of their size, and 0.03 eV at most), and 21 vacancies' formation energies by 0.03 eV on average (1.4% of their size, and 0.13 eV at most). Cells of twice the size moved 14 barriers by 0.09 eV on average (3.0% of their size, and 0.39 eV at most), and 12 vacancies' formation energies by 0.07 eV on average (2.3% of their size, and 0.29 eV at most). VASP in our DFT code's place moved 7 barriers by 0.01 eV on average (0.3% of their size, and 0.02 eV at most), and 4 vacancies' formation energies by 0.01 eV on average (0.3% of their size, and 0.02 eV at most). The search can miss a lower path or form. Of 53 routes that a test searched again, twice as hard and with other potentials, 4 ended with a saddle or a resting form over 0.1 eV lower, and 2 with one that much higher, by up to 23% of the barrier. Binding energies are less sure in proportion. The denser mesh moved 7 of them by 0.03 eV on average (9% of their size, and 0.06 eV at most), and the larger cells moved 10 by 0.04 eV (10%, and 0.14 eV at most).", "host": {"name": "Ta₂AlC", "structure": "layered MAX phase", "space_group": "P6_3/mmc (194)", "r²SCAN lattice constants, Å": [3.076, 3.076, 13.93], "r²SCAN bulk modulus, GPa": 205, "supercell": "128 sites, at least 12.3 Å from their images", "formation energy, eV per atom": {"r²SCAN": -0.62, "PBEsol": -0.58, "RPBE": -0.56, "optB86b-vdW": -0.57}}, "values": {"migration barrier, eV": {"r²SCAN": 0.66, "PBEsol": 0.68, "RPBE": 0.64, "optB86b-vdW": 0.64}, "vacancy's formation energy, eV": {"against pure Al": {"r²SCAN": 2.94, "PBEsol": 3.01, "RPBE": 2.71, "optB86b-vdW": 2.92}}, "activation energy with equilibrium vacancies, eV": {"against pure Al": {"r²SCAN": 3.27, "PBEsol": 3.41, "RPBE": 3.07, "optB86b-vdW": 3.28}}, "binding energy of the lowest pair, eV": {"r²SCAN": 0.33, "PBEsol": 0.28, "RPBE": 0.28, "optB86b-vdW": 0.28}, "activation energy at a fixed concentration of vacancies, eV": {"r²SCAN": 0.33, "PBEsol": 0.4, "RPBE": 0.36, "optB86b-vdW": 0.37}, "r²SCAN binding energy of a pair 5.33 Å apart, partly with the quicker settings, eV": 0.11, "the path's highest hop that moves the guest": {"in which": "the guest moves 2.73 Å", "its top over the lowest pair, eV": {"r²SCAN": 0.54, "PBEsol": 0.59, "RPBE": 0.54, "optB86b-vdW": 0.56}}, "directions": "That barrier is for travel within the (0 0 1) plane or any equivalent. No way in all three dimensions was established. A vacancy that goes further than 6.1 Å from the guest wasn't tried, and might open more directions at that barrier.", "agreement": "r²SCAN, PBEsol, RPBE and optB86b-vdW put the migration barrier from 0.64 to 0.68 eV, a spread of 6% of r²SCAN's value."}, "rates": {"about": "Each is log₁₀ of a rate in s⁻¹, as ν exp(−E/kT) with that functional's energy. ν is 3.8 THz, the frequency in a sine-shaped well of the limiting hop's r²SCAN height, length and mass. That leaves out the entropy and the number of equivalent hops, which can add two or more decades, and an error of 0.1 eV is 0.75 decades at 400 °C.", "one pair's passages over the highest saddle": {"100 °C": {"r²SCAN": 3.6, "PBEsol": 3.4, "RPBE": 4.0, "optB86b-vdW": 3.9}, "400 °C": {"r²SCAN": 7.6, "PBEsol": 7.5, "RPBE": 7.8, "optB86b-vdW": 7.8}, "800 °C": {"r²SCAN": 9.5, "PBEsol": 9.4, "RPBE": 9.6, "optB86b-vdW": 9.6}}}, "the lowest form, in r²SCAN": {"form": "The guest is on a site of Al, 0.17 Å from its centre. Empty site: Al (2.9 Å from the guest).", "guest's nearest atoms' distances, Å": {"Ta": [2.81, 2.81, 2.87, 2.88, 2.96, 2.96], "Al": [3.02, 3.08, 3.21, 3.22, 3.31]}, "guest's moment, μB": 0.0, "relaxation volume, Å³": 3.4, "atoms around the guest (x y z from it, Å)": "Ta 1.48 0.74 -2.28; Ta 1.48 0.74 2.28; Ta -1.64 0.74 2.24; Ta -1.64 0.74 -2.24; Ta -0.09 -1.95 -2.23; Ta -0.09 -1.95 2.23; Al 3.02 -0.09 0.00; Al -1.61 2.62 0.00; Al -3.21 -0.15 0.00; Al 1.47 -2.86 0.00; Al -1.66 -2.86 0.00"}, "the highest saddle, in r²SCAN": {"on a hop in which": "an atom of Al moves 2.84 Å", "that atom's nearest atoms' distances, Å": {"Al": [2.55, 2.86], "Ta": [2.65, 2.65, 2.99, 2.99, 3.03, 3.03]}, "guest's nearest atoms' distances, Å": {"Ta": [2.82, 2.82, 2.87, 2.87, 2.96, 2.96], "Al": [3.04, 3.13, 3.19, 3.22, 3.24]}, "guest's moment, μB": 0.0, "relaxation volume, Å³": 5.2, "atoms around the guest (x y z from it, Å)": "Ta 1.49 0.75 -2.27; Ta 1.49 0.75 2.27; Ta -1.62 0.75 -2.25; Ta -1.62 0.75 2.25; Ta -0.07 -1.94 2.24; Ta -0.07 -1.94 -2.24; Al 3.04 -0.10 0.00; Al -1.54 2.72 0.00; Al -3.19 -0.13 0.00; Al 1.50 -2.85 0.00; Al -1.61 -2.81 0.00"}, "path": {"about": "Energies here are r²SCAN's with the quicker settings, over form A, which is the lowest with the final ones. These hops can be repeated without end, and each round advances the guest by 2.66 Å along [2 1 0] on average.", "forms": {"A": {"energy, eV": 0.0, "form": "The guest is on a site of Al, 0.17 Å from its centre. Empty site: Al (2.9 Å from the guest)."}, "B": {"energy, eV": 0.23, "form": "The guest is on a site of Al, 0.02 Å from its centre. Empty site: Al (5.3 Å from the guest)."}}, "hops": [{"from": "A", "to": "B", "in which": "an atom of Al moves 2.84 Å", "top, eV": 0.66}, {"from": "B", "to": "A", "in which": "an atom of Al moves 2.84 Å", "top, eV": 0.66}, {"from": "A", "to": "A", "in which": "an atom of Al moves 3.01 Å", "top, eV": 0.63}, {"from": "A", "to": "A", "in which": "the guest moves 2.73 Å", "top, eV": 0.54}]}, "run_times": ["r²SCAN relaxation of the perfect supercell, in our DFT code (128 atoms): 80 s on 16 vCPUs (AMD EPYC).", "r²SCAN single points at the full cutoff, on the fine mesh with a search for lower electronic states, and on the coarse mesh, in our DFT code, 2 runs (127 to 128 atoms): 468 to 488 s each on 32 vCPUs (AMD EPYC).", "single points in PBEsol, RPBE, optB86b-vdW, in our DFT code, 2 runs (127 to 128 atoms): 179 to 204 s each on 8 vCPUs (AMD EPYC, Intel Xeon).", "relaxations of a reference crystal or molecule in each functional, in our DFT code, 10 runs (1 to 8 atoms): 4 to 49 s each on 8 vCPUs (AMD EPYC, Intel Xeon).", "a search for forms and paths with the learned potential PET-OMat-S 1.0, which only proposes structures (127 atoms): 254 s on 8 vCPUs (Intel Xeon).", "a stretch of the search for the lowest path, which is many r²SCAN relaxations and elastic bands, in our DFT code (127 atoms): 91 s on one H100.", "r²SCAN single points at the full cutoff, on the fine mesh with a search for lower electronic states, and on the coarse mesh, in our DFT code, 5 runs (127 to 128 atoms): 31 to 49 s each on one H100.", "single points in PBEsol, RPBE, optB86b-vdW, in our DFT code, 2 runs (127 to 128 atoms): 10 to 40 s each on one H100.", "a search for single sites' forms with the learned potential PET-OMat-S 1.0, which only proposes structures, 2 runs (127 to 128 atoms): 206 to 207 s each on 4 vCPUs (AMD EPYC).", "r²SCAN relaxations of one site, in our DFT code, 2 runs (127 to 128 atoms): 113 to 257 s each on 8 vCPUs (AMD EPYC, AMD EPYC 9755)."]}